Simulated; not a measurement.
{"formula": "MgAg", "space_group": "Pnma", "property": "Bader charges", "method": {"name": "r²SCAN, with Bader's analysis of the density", "program": "our DFT code", "known_error": "In our tests on over 100 crystals, our DFT code's and VASP's mean charges of an element differed by 0.01 e in the median, and by about 0.3 e at most, in perchlorates, where our DFT code's match a calculation with all the electrons."}, "notes": ["A Bader charge is not an oxidation state: in a salt it's usually smaller, and in an alloy it also counts how the atoms share the space.", "Our own script averages the atoms' charges, and gives any maximum of the density on a bond between two like atoms of a non-metal or metalloid to those atoms.", "Electrons between the atoms, as in an electride, count as an atom's unless the density has a maximum there."], "values": {"mean_charges_e": {"Mg": 1.51, "Ag": -1.51}, "mean_basin_volumes_Å3": {"Mg": 6.7, "Ag": 29.6}}, "structure": {"cell": {"a": 5.314, "b": 4.784, "c": 5.718}, "sites": [["Mg", "4c", 0.1198, 0.25, 0.1228], ["Ag", "4c", 0.0906, 0.25, 0.6282]], "relaxed_in": "r²SCAN", "starting_structure": "a calculated one from the Open Quantum Materials Database"}, "ground_state": {"method": "r²SCAN", "program": "our DFT code", "energy_above_hull_meV_per_atom": 42, "magnetic_order": "none"}, "notes_on_the_results": {"notes": ["The remaining notes are on the crystal's structure and ground state.", "The crystal lies 42 meV per atom above another structure of this formula, a measured one (COD 1509456) in space group Pm-3m."]}, "run_times": {"this_property": ["Our DFT code, r²SCAN single point with Bader charges (8 atoms, 630 k-points): 40 s on 4 vCPUs (Intel Xeon)."]}}